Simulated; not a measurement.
{"formula": "Nb6VAl", "space_group": "Cmmm", "property": "relaxed structure and formation energy", "method": {"name": "r²SCAN", "program": "dft", "known_error": "On magnetic metals in our tests, it missed measured formation enthalpies by 0.08 eV per atom and volumes by 2% on average. Its competing phases and elements may have used any of our builds. Put on one zero, their energies agreed within 0.13 meV per atom in nine of ten, but about one magnetic run in fifty ended in another state."}, "notes": ["A learned potential took the relaxation's first steps, and DFT finished it. No distortion of lower symmetry was looked for, except any that an order of spins or orbitals brings, so the crystal may be unstable against one.", "The hull is built from a list of measured and predicted phases of these elements, in the same method. Most of those were relaxed by a learned potential and then loosely by DFT, which in a few left the potential's cell as it was.", "In our tests the cohesive energies of 22 transition metals missed by 0.4 eV per atom on average, and a compound carries its elements' errors in proportion.", "The states at the Fermi level are averaged over about 0.1 eV.", "A label such as Nb1 counts that element's sites, in the structure's order.", "The formation energy is relative to bcc Nb, bcc V and fcc Al.", "Our list of phases has no other structure of this formula, so none was compared.", "r²SCAN can give a metal moments that are too large, or that the real one lacks, and can choose the wrong order."], "values": {"formation_energy_eV_per_atom": -0.081, "energy_above_hull_meV_per_atom": 68, "cohesive_energy_eV_per_atom": 5.94, "band_gap_eV": 0.0, "states_at_fermi_level_per_eV_per_atom": 0.94, "unenhanced_sommerfeld_coefficient_mJ_per_K2_per_mol_of_atoms": 2.21, "density_g_per_cm3": 7.65, "volume_Å3_per_atom": 17.24, "magnetic_order": "ferromagnetic", "kind_of_order_is_decided_in_this_method": true, "net_moment_μB_per_formula_unit": 1.32, "dimensions_of_bonding": 3, "is_polar": false, "nearest_neighbours_Å": {"Nb–V": 2.75, "Nb–Nb": 2.81, "Nb–Al": 2.82}, "neighbours": {"Nb1": "2 V at 2.82 Å, 2 Al at 2.82 Å and 10 Nb (4 at 2.82, 4 at 3.23 and 2 at 3.31 Å)", "Nb2": "2 V at 2.75 Å, 10 Nb at 2.81 to 3.56 Å and 2 Al at 2.89 Å", "Nb3": "10 Nb (8 at 2.81 to 2.84 and 2 at 3.31 Å), 2 Al at 3.17 Å and 2 V at 3.28 Å", "V": "12 Nb (4 at 2.75, 4 at 2.82 and 4 at 3.28 Å) and 2 Al at 3.31 Å", "Al": "12 Nb (4 at 2.82, 4 at 2.89 and 4 at 3.17 Å) and 2 V at 3.31 Å"}, "lowest_mixture_of_other_formulas": [{"formula": "Nb", "share_of_atoms": 0.562}, {"formula": "NbV2Al", "space_group": "Fm-3m", "share_of_atoms": 0.25, "formation_energy_eV_per_atom": -0.335, "structure_is_by_analogy": true}, {"formula": "Nb2Al", "space_group": "P4_2/mnm", "share_of_atoms": 0.188, "formation_energy_eV_per_atom": -0.349, "structure_is_from": "the Materials Project"}], "energy_above_that_mixture_meV_per_atom": 68}, "structure": {"cell": {"a": 6.617, "b": 9.131, "c": 4.566}, "sites": [["Nb", "4e", 0.25, 0.25, 0], ["Nb", "4h", 0.2309, 0, 0.5], ["Nb", "4j", 0, 0.2584, 0.5], ["V", "2a", 0, 0, 0], ["Al", "2b", 0.5, 0, 0]], "relaxed_in": "r²SCAN", "before_relaxation": {"source": "a calculated one from the Alexandria database", "space_group": "Cmmm", "cell": {"a": 6.676, "b": 9.173, "c": 4.552}, "sites": [["Nb", "4e", 0.25, 0.25, 0], ["Nb", "4h", 0.2289, 0, 0.5], ["Nb", "4j", 0, 0.259, 0.5], ["V", "2a", 0, 0, 0], ["Al", "2b", 0.5, 0, 0]]}}, "run_times": {"relaxation_and_ground_state": ["The learned potential PET-OMat, first guess at the structure, which DFT may not use (8 atoms): 8 s on 4 vCPUs (AMD EPYC).", "r²SCAN single point, 7 runs (8 atoms): from 13 s (240 k-points, light settings) to 27 s (240 k-points, spin-polarised, light settings) on 4 vCPUs (Intel Xeon), summing to 2.6 min.", "r²SCAN single point, 8 runs (spin-polarised): from 7 s (16 atoms, 128 k-points, light settings) to 30 s (32 atoms, 80 k-points, light settings) on 16 vCPUs, summing to 2.1 min.", "r²SCAN relaxation, 5 runs (spin-polarised): from 8 s (8 atoms, 256 k-points, 6 steps) to 79 s (16 atoms, 324 k-points, 5 steps) on 16 vCPUs, summing to 2.3 min.", "r²SCAN single point with band energies (8 atoms, 648 k-points, bands at 249 k-points, spin-polarised): 23 s on 16 vCPUs (Intel Xeon).", "Together these used 87 vCPU-minutes."]}}